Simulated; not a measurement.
{"formula": "BaGeTeO6", "space_group": "P-6c2", "property": "spin–orbit splittings at the band edges", "method": {"name": "r²SCAN with spin–orbit coupling", "program": "dft", "known_error": "In our tests on 11 semiconductors with no atom heavier than tellurium, r²SCAN's split-off energies were typically 5% under the measured ones (in Carrier and Wei, arXiv:cond-mat/0403409), while its gaps are usually too narrow, and its spin splittings have had only one test against measurement (Sakano et al., arXiv:1205.3005)."}, "notes": ["The bands, and so the gap, were made self-consistent with spin–orbit coupling, with no atom moved.", "The remaining notes are on the crystal's structure and ground state.", "The gap in r²SCAN is typically 20 to 30% too narrow, by our tests."], "structure": {"cell": {"a": 5.109, "c": 11.666}, "sites": [["Ba", "2b", 0, 0, 0.25], ["Ge", "2c", "1/3", "2/3", 0], ["Te", "2e", "2/3", "1/3", 0], ["O", "12l", 0.0039, 0.3885, 0.093]], "relaxed_in": "r²SCAN", "starting_structure": "a calculated one from the Open Quantum Materials Database"}, "values": {"r²SCAN_gap_without_the_coupling_eV": 3.86, "r²SCAN_gap_with_the_coupling_eV": 3.87, "valence_top_at": "K", "conduction_bottom_at": "Γ", "valence_spin_splitting_meV": 0, "conduction_spin_splitting_meV": 0, "conduction_spin_splitting_coefficient_α_eV_Å": "under 0.05"}, "ground_state": {"method": "r²SCAN", "program": "dft", "energy_above_hull_meV_per_atom": 0, "magnetic_order": "none"}, "notes_on_the_results": {"notes": ["Without the coupling, neither edge is a threefold level that lies clear of the other bands, so no split-off energy is given.", "Spins at the valence edge: the band's two branches lie within 1 meV of each other. The edge is a valley away from the k-points at which time reversal makes them meet, so it has no Rashba coefficient. Of such points the band comes nearest to the edge at M, 178 meV lower, near which its branches part by 2αk, with α of 0.16 eV Å along [0 0 1] and next to nothing across it.", "Spins at the conduction edge: the band's two branches lie within 1 meV of each other. Near Γ they have no splitting that is linear in k, or one with a coefficient under 0.05 eV Å."]}, "run_times": {"this_property": ["r²SCAN+SOC single point with band energies (18 atoms, 50 k-points, with a search for the band edges): 4.0 min on 16 vCPUs (AMD EPYC)."]}}